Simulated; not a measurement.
{"formula": "Ba2FeS3", "space_group": "Pnma", "property": "phonon spectrum", "method": {"name": "harmonic phonons by finite displacements in r²SCAN+rVV10", "program": "The DFT code for the forces and phonopy 4.13 for the interpolation, with our own scripts for the force constants and sums", "known_error": "In our tests of r²SCAN on magnetic insulators, mostly with a U, the highest optical frequency at Γ, without any longitudinal shift, was typically 1% from the measured one and at worst 35% (17 crystals), and the entropy, which lacks the spins' part, up to 22% too low (4)."}, "notes": ["The force constants are from frozen waves at 8 distinct wavevectors, on a superlattice that is at least 8 Å across.", "Its magnetic state has less symmetry than its space group, as has any distortion that comes with it, which can split modes, and where it makes two kinds of one named point, the softer is listed.", "The LO–TO splitting is from Born charges and ε∞ found by perturbation theory with PBEsol+U, on the crystal as relaxed in PBEsol+U, with a U of 3.5 eV on Fe, so the longitudinal modes and the highest frequency are less sure than the rest.", "The optical frequencies at Γ are without the shift of the longitudinal modes.", "On a superlattice under 10 Å across the displacements may be off by 5% or more, since it has few of the long waves on which they rest.", "The sums over the modes are given whether or not the crystal survives to each temperature, and leave out anharmonicity, thermal expansion and the spins' part.", "An instability between the calculated wavevectors could be missed, as could a weak one to a uniform strain.", "The Debye temperature is that of a Debye spectrum with the same mean frequency, and can lie far from the usual one, which rests on the sound waves.", "The dispersion's lines are in the reciprocal axes of the conventional cell, and run from Γ up to the wave that doubles the primitive cell. A point with * is interpolated, which is least sure for the lowest branches, and can make a real mode imaginary. At ζ = 0 the longitudinal modes have their shift for that direction. On a superlattice under 10 Å across, a low mode with * can be off by half or more, as one was in our test of HfVGe. The moments make some equivalent directions unlike. Each line is only one of those, and its indices don't say which.", "Wavevectors q are in the reciprocal axes of the conventional cell.", "The remaining notes are on the crystal's structure and ground state.", "r²SCAN's large moments can open a gap in a chalcogenide or pnictide of Fe, Co or Ni that is really a metal, as FeSe is, though a real gap may also be over twice as wide.", "r²SCAN+rVV10 can choose the wrong magnetic order, or give one to a crystal that really has none.", "r²SCAN puts the magnetic metals Cr, Fe and Co too low in energy beside many of their compounds, so this crystal's energy above the hull may be too high."], "values": {"has_imaginary_modes": false, "highest_frequency_cm-1": 339, "optical_frequencies_at_gamma_cm-1": [48, 57, 58, 62, 63, 63, 66, 67, 68, 73, 73, 74, 79, 84, 86, 87, 88, 92, 95, 97, 99, 102, 103, 111, 112, 112, 119, 122, 124, 127, 132, 132, 138, 170, 172, 173, 173, 175, 176, 177, 178, 178, 178, 180, 191, 194, 201, 211, 211, 214, 219, 225, 228, 236, 240, 241, 249, 250, 251, 251, 252, 293, 300, 302, 311, 318, 322, 326, 334], "highest_longitudinal_frequency_at_gamma_cm-1": 338, "frequencies_at_zone_boundary_cm-1": {"q = (0, 0, 1/2)": [31, 31, 35, 35, 58, 58, 61, 61, 64, 64, 65, 65, 69, 69, 77, 77, 82, 82, 90, 90, 91, 91, 98, 98, 99, 99, 113, 113, 120, 120, 124, 124, 135, 135, 142, 142, 171, 171, 173, 173, 175, 175, 177, 177, 178, 178, 185, 185, 201, 201, 213, 213, 225, 225, 228, 228, 240, 240, 249, 249, 250, 250, 251, 251, 296, 296, 309, 309, 325, 325, 331, 331], "q = (1/2, 0, 0)": [33, 33, 35, 35, 55, 55, 58, 58, 66, 66, 72, 72, 73, 73, 75, 75, 76, 76, 92, 92, 94, 94, 97, 97, 99, 99, 109, 109, 119, 119, 124, 124, 127, 127, 145, 145, 172, 172, 173, 173, 175, 175, 176, 176, 179, 179, 185, 185, 201, 201, 207, 207, 222, 222, 233, 233, 236, 236, 249, 249, 250, 250, 251, 251, 303, 303, 309, 309, 321, 321, 339, 339], "q = (1/2, 0, 1/2)": [43, 43, 45, 45, 45, 45, 46, 46, 74, 74, 74, 74, 74, 74, 76, 76, 82, 82, 86, 86, 94, 94, 95, 95, 95, 95, 100, 100, 121, 121, 127, 127, 138, 138, 140, 140, 172, 172, 173, 173, 176, 176, 177, 177, 179, 179, 183, 183, 204, 204, 204, 204, 228, 228, 228, 228, 240, 240, 247, 247, 250, 250, 250, 250, 303, 303, 306, 306, 324, 324, 334, 334], "q = (0, 1/2, 0)": [67, 68, 73, 73, 73, 74, 76, 76, 78, 78, 78, 78, 80, 80, 86, 87, 91, 91, 94, 94, 99, 99, 109, 109, 131, 131, 131, 131, 132, 132, 139, 140, 142, 142, 146, 146, 174, 174, 175, 175, 181, 182, 183, 183, 190, 190, 192, 192, 201, 201, 210, 211, 215, 215, 223, 223, 231, 231, 232, 232, 262, 262, 275, 275, 288, 288, 298, 298, 309, 310, 311, 311], "q = (1/2, 1/2, 0)": [69, 69, 69, 69, 75, 75, 75, 75, 77, 77, 77, 77, 84, 84, 84, 84, 92, 92, 92, 92, 105, 105, 105, 105, 132, 132, 132, 132, 135, 135, 135, 135, 144, 144, 144, 144, 174, 174, 175, 175, 182, 182, 183, 183, 190, 190, 190, 190, 204, 204, 204, 204, 221, 221, 221, 221, 231, 231, 232, 232, 267, 267, 267, 267, 294, 294, 294, 294, 310, 310, 311, 311], "q = (1/2, 1/2, 1/2)": [70, 70, 71, 71, 75, 75, 75, 75, 78, 78, 78, 78, 84, 84, 84, 84, 90, 90, 90, 90, 103, 103, 103, 103, 133, 133, 134, 134, 135, 135, 135, 135, 144, 144, 144, 144, 174, 174, 175, 175, 182, 182, 182, 182, 191, 191, 191, 191, 204, 204, 204, 204, 221, 221, 221, 221, 232, 232, 232, 232, 267, 267, 267, 267, 294, 294, 294, 294, 310, 310, 311, 311], "q = (0, 1/2, 1/2)": [71, 71, 72, 72, 74, 74, 75, 75, 77, 77, 80, 80, 81, 81, 87, 87, 90, 90, 93, 93, 97, 97, 107, 107, 131, 131, 134, 134, 134, 134, 139, 139, 140, 140, 146, 146, 174, 174, 176, 176, 181, 181, 184, 184, 188, 188, 193, 193, 201, 201, 210, 210, 215, 215, 223, 223, 231, 231, 232, 232, 262, 262, 275, 275, 288, 288, 298, 298, 309, 309, 311, 311]}, "dispersion_cm-1": {"(ζ, 0, 0)": {"ζ = 0": [0, 0, 0, 48, 57, 58, 62, 63, 63, 66, 67, 68, 73, 73, 74, 79, 84, 85, 88, 89, 92, 95, 97, 99, 103, 104, 111, 112, 113, 119, 122, 124, 127, 132, 132, 152, 170, 172, 173, 173, 175, 176, 177, 178, 178, 180, 183, 191, 194, 201, 211, 214, 216, 225, 227, 228, 236, 241, 249, 250, 251, 251, 251, 252, 300, 302, 310, 311, 318, 326, 334, 338], "ζ = 1/4*": [17, 18, 31, 47, 49, 50, 61, 62, 67, 68, 69, 70, 72, 73, 73, 78, 80, 84, 88, 91, 93, 96, 96, 98, 100, 103, 107, 110, 114, 120, 123, 124, 128, 130, 136, 150, 170, 173, 173, 173, 174, 176, 177, 178, 178, 179, 183, 189, 196, 203, 208, 210, 220, 224, 230, 230, 236, 240, 249, 250, 250, 250, 251, 251, 301, 302, 310, 310, 319, 324, 336, 339], "ζ = 1/2": [33, 33, 35, 35, 55, 55, 58, 58, 66, 66, 72, 72, 73, 73, 75, 75, 76, 76, 92, 92, 94, 94, 97, 97, 99, 99, 109, 109, 119, 119, 124, 124, 127, 127, 145, 145, 172, 172, 173, 173, 175, 175, 176, 176, 179, 179, 185, 185, 201, 201, 207, 207, 222, 222, 233, 233, 236, 236, 249, 249, 250, 250, 251, 251, 303, 303, 309, 309, 321, 321, 339, 339]}, "(0, ζ, 0)": {"ζ = 0": [0, 0, 0, 48, 57, 58, 62, 63, 63, 66, 67, 68, 73, 73, 74, 79, 84, 85, 87, 89, 92, 95, 97, 99, 102, 103, 111, 112, 112, 119, 122, 124, 127, 132, 132, 138, 170, 172, 173, 173, 175, 176, 178, 178, 178, 180, 191, 194, 201, 207, 211, 211, 214, 219, 225, 228, 236, 240, 241, 250, 251, 251, 252, 293, 300, 300, 302, 311, 318, 322, 326, 334], "ζ = 1/4*": [45, 49, 61, 64, 66, 68, 69, 71, 74, 75, 77, 79, 80, 82, 83, 85, 86, 86, 87, 94, 97, 97, 102, 104, 115, 120, 123, 123, 129, 129, 130, 131, 131, 132, 136, 136, 168, 171, 172, 177, 179, 180, 181, 183, 189, 192, 194, 199, 199, 200, 204, 210, 211, 216, 222, 223, 231, 232, 233, 237, 260, 264, 268, 289, 291, 295, 301, 304, 309, 315, 319, 322], "ζ = 1/2": [67, 68, 73, 73, 73, 74, 76, 76, 78, 78, 78, 78, 80, 80, 86, 87, 91, 91, 94, 94, 99, 99, 109, 109, 131, 131, 131, 131, 132, 132, 139, 140, 142, 142, 146, 146, 174, 174, 175, 175, 181, 182, 183, 183, 190, 190, 192, 192, 201, 201, 210, 211, 215, 215, 223, 223, 231, 231, 232, 232, 262, 262, 275, 275, 288, 288, 298, 298, 309, 310, 311, 311]}, "(0, 0, ζ)": {"ζ = 0": [0, 0, 0, 48, 57, 58, 62, 63, 63, 66, 67, 68, 73, 73, 74, 79, 85, 86, 87, 89, 92, 95, 97, 99, 102, 103, 111, 112, 112, 119, 122, 124, 132, 132, 138, 149, 170, 172, 173, 173, 175, 176, 177, 178, 178, 178, 180, 191, 194, 211, 211, 214, 219, 221, 228, 236, 237, 240, 249, 250, 250, 251, 252, 252, 293, 300, 306, 311, 322, 326, 331, 334], "ζ = 1/4*": [16, 18, 29, 43, 51, 58, 61, 62, 64, 66, 67, 71, 71, 74, 76, 78, 81, 86, 87, 88, 93, 94, 95, 97, 98, 102, 112, 113, 119, 120, 122, 124, 133, 133, 138, 148, 170, 172, 172, 174, 175, 176, 176, 177, 178, 178, 181, 189, 196, 207, 212, 213, 221, 224, 228, 232, 239, 240, 249, 250, 250, 251, 251, 252, 294, 299, 307, 310, 323, 326, 330, 333], "ζ = 1/2": [31, 31, 35, 35, 58, 58, 61, 61, 64, 64, 65, 65, 69, 69, 77, 77, 82, 82, 90, 90, 91, 91, 98, 98, 99, 99, 113, 113, 120, 120, 124, 124, 135, 135, 142, 142, 171, 171, 173, 173, 175, 175, 177, 177, 178, 178, 185, 185, 201, 201, 213, 213, 225, 225, 228, 228, 240, 240, 249, 249, 250, 250, 251, 251, 296, 296, 309, 309, 325, 325, 331, 331]}}, "density_of_states": {"bin_width_cm-1": 20, "percent_of_modes": [0, 1, 4, 14, 13, 5, 12, 2, 8, 10, 6, 8, 2, 4, 4, 6, 2]}, "mean_frequency_cm-1": 163, "mean_frequency_by_element_cm-1": {"Ba": 90, "Fe": 167, "S": 210}, "debye_temperature_of_the_mean_frequency_K": 313, "widest_gap_cm-1": 15, "branch_groups": [{"branches": 36, "range_cm-1": [0, 152], "kinetic_energy_percent": {"Ba": 63, "Fe": 21, "S": 15}}, {"branches": 36, "range_cm-1": [167, 339], "kinetic_energy_percent": {"S": 85, "Fe": 12}}], "zero_point_energy_meV_per_atom": 30.3, "vibrational_free_energy_meV_per_atom": {"50 K": 30, "100 K": 25, "200 K": 5, "298 K": -26, "600 K": -165, "1000 K": -409}, "vibrational_entropy_J_per_K_mol_atoms": {"50 K": 4.2, "100 K": 12.6, "200 K": 26.0, "298 K": 35.1, "600 K": 51.9, "1000 K": 64.5}, "isochoric_heat_capacity_J_per_K_mol_atoms": {"50 K": 8.1, "100 K": 16.1, "200 K": 21.9, "298 K": 23.5, "600 K": 24.6, "1000 K": 24.8}, "isochoric_specific_heat_at_298_K_J_per_g_K": 0.33, "mean_on_site_force_constant_N_per_m": {"Ba": 75, "Fe": 112, "S": 91}, "rms_displacement_along_one_axis_at_298_K_Å": {"Ba": 0.098, "Fe": 0.099, "S": 0.099}, "rms_displacement_along_one_axis_at_0_K_Å": {"Ba": 0.039, "Fe": 0.048, "S": 0.054}, "rms_displacement_by_axis_at_298_K_Å": {"Ba": {"a": 0.097, "b": 0.096, "c": 0.1}, "Fe": {"a": 0.094, "b": 0.106, "c": 0.097}, "S": {"a": 0.096, "b": 0.1, "c": 0.1}}}, "structure": {"cell": {"a": 12.132, "b": 4.218, "c": 12.316}, "sites": [["Ba", "4c", 0.0109, 0.25, 0.1735], ["Ba", "4c", 0.1737, 0.25, 0.5232], ["Fe", "4c", 0.2562, 0.25, 0.8032], ["S", "4c", 0.1357, 0.25, 0.9474], ["S", "4c", 0.2723, 0.25, 0.2171], ["S", "4c", 0.4394, 0.25, 0.8598]], "relaxed_in": "r²SCAN+rVV10", "starting_structure": "a calculated one from the Open Quantum Materials Database"}, "ground_state": {"method": "r²SCAN+rVV10", "program": "dft", "energy_above_hull_meV_per_atom": 10, "magnetic_order": "antiferromagnetic"}, "notes_on_the_results": {"notes": ["The zone's boundary is listed only where a wave doubles the cell. The softest mode there has 66% of its kinetic energy on Ba, 21% on S and 13% on Fe, and moves the atoms mostly along b.", "The forces are those of its calculated antiferromagnetic order at 0 K."]}, "run_times": {"this_property": ["r²SCAN+rVV10 single point, 80 runs (spin-polarised): from 70 s (48 atoms, 48 k-points) to 12 min (96 atoms, 24 k-points) on 16 vCPUs, summing to 4.5 h.", "r²SCAN+rVV10 single point, 83 runs (96 atoms, 24 k-points, spin-polarised): 1.8 to 12 min each on 32 vCPUs, summing to 4.3 h.", "PBEsol+U single point, 3 runs (48 atoms, spin-polarised): from 15 s (12 k-points) to 37 s (45 k-points) on 16 vCPUs (AMD EPYC), summing to 76 s.", "PBEsol+U search for the lowest filling of the orbitals (48 atoms, 2 k-points, spin-polarised, light settings): 80 s on 16 vCPUs (AMD EPYC).", "PBEsol+U relaxation (48 atoms, 12 k-points, spin-polarised, 5 steps): 29 s on 16 vCPUs (AMD EPYC).", "PBEsol+U single point with band energies, 3 runs (48 atoms, 45 k-points, spin-polarised): from 42 s (bands at 10 k-points) to 4.8 min (bands at 58 k-points) on 16 vCPUs, summing to 6.4 min.", "PBEsol+U DFPT permittivity and Born charges with their ground state (48 atoms, 16 k-points, 128-point k-mesh for the field's response in a reduced basis, spin-polarised): 26 min on 32 vCPUs (Intel Xeon).", "phonopy, phonon spectrum and thermal properties from given force constants (24 atoms): 5 s on 4 vCPUs (AMD EPYC).", "phonopy, phonon density of states from given force constants (24 atoms): 3 s on 4 vCPUs (AMD EPYC).", "phonopy, phonon dispersion from given force constants (24 atoms): 2 s on 4 vCPUs (AMD EPYC).", "Together these used 226 vCPU-hours."]}}